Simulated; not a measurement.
{"formula": "Cs4KBr5", "space_group": "I4/mmm", "property": "refractive index and optical absorption", "method": {"name": "r²SCAN+rVV10 by independent particles, moved to HSE06's gap, without excitons, local fields, phonons or spin–orbit coupling", "program": "dft", "known_error": "In our tests on 54 crystals with direct gaps over 1.2 eV, it missed the refractive index measured below the gap by 3% on average, while Abbe numbers were about a quarter too high, and absorption near the edge was often only half the measured."}, "notes": ["The onsets rest on HSE06's gap, which is too narrow in such halides, and leave out excitons, which lower a real edge and so take back part of that error. In our tests on five, that gap lay from 1.5 eV under the measured edge of absorption to 0.3 above it.", "The remaining notes are on the crystal's structure and ground state.", "The gap of a halide in r²SCAN+rVV10 is typically 25 to 35% too narrow, by our tests."], "caution": "Some of these results are doubtful; see the notes after them.", "structure": {"cell": {"a": 5.04, "c": 35.423}, "sites": [["Cs", "4e", 0, 0, 0.1976], ["Cs", "4e", 0, 0, 0.4014], ["K", "2a", 0, 0, 0], ["Br", "2b", 0, 0, 0.5], ["Br", "4e", 0, 0, 0.0939], ["Br", "4e", 0, 0, 0.2994]], "relaxed_in": "r²SCAN+rVV10", "starting_structure": "a calculated one from the Alexandria database"}, "values": {"refractive_index_at_long_wavelengths": 1.62, "electronic_permittivity": 2.62, "refractive_index_at_589_nm": 1.64, "birefringence_at_long_wavelengths": 0.0, "birefringence_at_589_nm": 0.0, "abbe_number": 38, "onset_of_direct_absorption_at_1_per_μm_eV": 5.5, "onset_above_band_gap_eV": 0.03, "onset_of_direct_absorption_at_10_per_μm_eV": 6.13, "direct_absorption_at_589_nm_per_μm": 0, "efficiency_of_an_ideal_solar_cell_0.5_μm_thick_by_direct_absorption_percent": 0.0}, "ground_state": {"method": "r²SCAN+rVV10", "program": "dft", "energy_above_hull_meV_per_atom": 51, "magnetic_order": "none"}, "notes_on_the_results": {"notes": ["Every transition is moved up by 0.69 eV, which makes the least direct gap 5.46 eV, as in HSE06. That is also its band gap.", "The transition across r²SCAN+rVV10's least direct gap, at Γ, is allowed: its Kane energy 2|p|²/m is 4.44 eV, as a mean over polarisations (4.0 across c and 5.3 along c). That is summed over the 3 transitions within about 0.03 eV of the lowest. Another strong transition lies only 0.14 eV higher, and isn't counted.", "The polarisations' onsets lie close together: their spread, from where one reaches 1 per μm to where all do, is 0.03 eV.", "Up to 12 eV, the mean ε₂, smoothed by 0.1 eV, has peaks of 3.3 at 8.1 eV, 3.3 at 9.4 eV and 3.5 at 10.3 eV.", "Spin–orbit coupling, which is left out, narrows the least direct gap by 0.17 eV, and may move the onsets by as much."]}, "run_times": {"this_property": ["HSE06 single point with band energies (10 atoms, 25 k-points, bands at 4 k-points): 17 s on 16 vCPUs (Intel Xeon).", "r²SCAN+rVV10 single point with independent-particle optics (10 atoms, 49 k-points, 114 bands, k·p interpolation between the k-points): 50 s on 4 vCPUs (Intel Xeon).", "r²SCAN+rVV10 single point with independent-particle optics (10 atoms, 49 k-points, 1 k-point for the optics, 39 empty bands): 35 s on 4 vCPUs (Intel Xeon).", "Together these used 10 vCPU-minutes."]}}